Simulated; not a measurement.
{"formula": "LaNiIn3", "space_group": "Pnma", "property": "orbital make-up of the electronic states", "method": {"name": "r²SCAN, with Löwdin's projections of the states", "program": "our DFT code", "known_error": "In our tests on 61 crystals, our DFT code and VASP agreed within 0.05 eV on a centre and 1 point on a share nine times in ten, but another choice of orbitals often changes a share by 10 to 60% of itself, and typically moves a centre by 0.1 eV, or by 0.3 for an early metal's d and 0.7 for a metal's p."}, "notes": ["Our DFT code projects the states on free atoms' orbitals, made orthogonal by Löwdin's method, and our own script averages over energy, so counts and shares are approximate.", "A shell's centre is the mean energy of the middle 80% of its filled states, over all its element's atoms, and its marks are the means around their 10% and 90% points. Its count includes its share of the bonds, so a formally empty shell has one too.", "Energies are from the Fermi level, and states are counted down to −12 eV, or −17 for La 5d, In 5s and In 5p. A shell may have gaps between its marks, so its centre is a mean and needn't be a level. Weight in a distant band can pull a mark far out, and the centre too.", "Densities of states are of both spins, and are converged to about 5%, except beside narrow peaks and in dips. Those at the Fermi level are averaged over about 0.1 eV, so beside a steep edge they take in its tail.", "The rest of the states lies in shells that aren't named, such as most elements' outer s, or in no orbital, as between the atoms. Most metals' empty p shells aren't projected on, so their neighbours' counts and shares take in part of that weight.", "The d shell of La is wide enough to take in part of the neighbours' states, so its weight in the filled states and at the Fermi level can be too high.", "The f shell of La is empty in the free atom, so its count is mixed in from other states, and its weight in the filled states and at the Fermi level depends much on the projection.", "These states are calculated without spin–orbit coupling, which would split In 5p."], "structure": {"cell": {"a": 8.933, "b": 4.458, "c": 11.536}, "sites": [["La", "4c", 0.1881, 0.25, 0.0073], ["Ni", "4c", 0.0996, 0.25, 0.3544], ["In", "4c", 0.0581, 0.25, 0.5815], ["In", "4c", 0.3641, 0.25, 0.7169], ["In", "4c", 0.3791, 0.25, 0.2915]], "relaxed_in": "r²SCAN", "starting_structure": "a calculated one from the Alexandria database"}, "values": {"filled_shells": {"La 5d": {"electrons_per_atom": 2.2, "centre_eV": -1.91, "lower_mark_eV": -5.8, "upper_mark_eV": -0.2}, "La 4f": {"electrons_per_atom": 0.1, "centre_eV": -1.24, "lower_mark_eV": -3.8, "upper_mark_eV": -0.2}, "Ni 3d": {"electrons_per_atom": 8.9, "centre_eV": -1.65, "lower_mark_eV": -2.5, "upper_mark_eV": -0.8}, "In 5s": {"electrons_per_atom": 1.1, "centre_eV": -5.57, "lower_mark_eV": -8.4, "upper_mark_eV": -2.3}, "In 5p": {"electrons_per_atom": 2.1, "centre_eV": -2.79, "lower_mark_eV": -6.9, "upper_mark_eV": -0.6}}, "states_at_the_fermi_level_per_eV_per_atom": 0.45, "mean_states_per_eV_per_atom_in_ranges_from_the_fermi_level": {"−1.5 to 0 eV": 0.88, "−0.3 to 0 eV": 0.61, "0 to 0.3 eV": 0.38, "0 to 1.5 eV": 0.43}, "shares_at_the_fermi_level_percent": {"In 5p": 35, "La 5d": 31, "Ni 3d": 21, "In 5s": 5, "La 4f": 4, "the rest": 4}, "states_at_the_fermi_level_per_eV_per_atom_of_its_element": {"La 5d": 0.69, "La 4f": 0.086, "Ni 3d": 0.48, "In 5s": 0.037, "In 5p": 0.26}}, "ground_state": {"method": "r²SCAN", "program": "our DFT code", "energy_above_hull_meV_per_atom": 10, "magnetic_order": "none"}, "notes_on_the_results": {"notes": ["Within 1.5 eV of the Fermi level the density of states, per eV and atom and averaged over about 0.1 eV, is highest (1.75) at the lower end of that range. Within 1.5 eV of the Fermi level it is lowest (0.34) at +0.80 eV."]}, "run_times": {"this_property": ["Our DFT code, r²SCAN single point with density of states (20 atoms, 96 k-points, 720-point k-mesh for the density of states): 2.2 min on 16 vCPUs (Intel Xeon)."]}}